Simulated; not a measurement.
{"what": "The passage of one Sn atom through monolayer 1H-WSe₂ with two neighbouring empty Se columns.", "series": ["Metals through monolayer 1H-WSe₂ with two neighbouring empty Se columns (the metal changes)", "Sn through openings in monolayer 1H-WSe₂ (the opening changes)"], "method": "Plane-wave PAW DFT in our DFT code, with a smooth cutoff about 450 eV, Gaussian smearing of 0.01 eV, a dipole correction and a search for lower electronic states at each minimum and top. Structures, and every value that names no other method, are from r²SCAN+rVV10 on Γ alone, at its own lattice constant. The values of HSE06+rVV10, rev-vdW-DF2, RPBE are single points at those structures, and not their own minima or saddles. HSE06's rVV10 has our DFT code's own fitted damping. RPBE has no dispersion. Each value under energies includes the change that r²SCAN+rVV10 gave on a Γ-centred 3×3 k-mesh. The periodic cell is neutral, with one guest, and the sheet free-standing, with no substrate, metal film or field. Energies are static, with no zero-point or thermal terms, and with collinear spin and no spin–orbit coupling.", "search": "The learned potential PET-MAD-S 1.6 proposed the structures: it dropped the atom on up to ten spots of each face (or of one, where they're alike) and put it at 16 random places in the sheet, all within 3.1 Å of the defect's middle, and relaxed 14 ways through, of which 2 had their minima relaxed in DFT. The minima and tops given here were then relaxed in r²SCAN+rVV10, with every atom free and the cell fixed, the tops by a climbing elastic band. The atom was also dropped into the widest channel in r²SCAN+rVV10 itself. The path is the lowest over all those hops, which may be joined through copies by symmetry. Hops that looked far lower than the highest weren't climbed. No path was tried on which the atom stays behind in place of one of the sheet's, so a lower route may exist. Bands were split at their relaxed dips, which then count as stops.", "lab_check": "The barriers are unchecked, as we found no measured one for a metal's passage through a known opening. Against related measurements, mostly on supported sheets or bulk crystals, r²SCAN+rVV10 missed two of our marks. Taking a top under the free atom's energy plus 0.3 eV as passable, it gave 4 of 5 reported outcomes (3 of them inferred with DFT's help), but not the only one that was blocked, Au at bilayer silica. For K on graphene it gave a binding 46% (0.46 eV) stronger, and a height just over 7% lower, than those on graphite, against marks of 25% and 7%. It met our marks on 6 bond lengths in graphene's holes (1.2% off on average; 4 are EXAFS fits of N-doped carbon powders) and on adatoms' sites and magnetism (5 of 6 right, but not Co's site).", "known_errors": "The search can miss a lower path or minimum. A second one, with other random starts and twice the effort, moved 5 of 58 random cases' barriers by over 0.1 eV: one down by 0.4 eV (53%), and four up by 8 to 14%. Another learned potential led DFT to a barrier over 0.1 eV lower in 2 of 27 (by 4 to 5%), and to such a deeper minimum in 1 of 28 (by 7% of its binding). Cells about twice as large moved 10 barriers by 0.05 eV on average (1.5% of their mean, but 45% of the smallest), and their binding energies by up to 7%, though the cases that depend most on the k-mesh weren't among them. In 4 cases VASP, on the same structures, differed by up to 0.02 eV in the barrier (at most 8%) and up to 0.13 eV in the binding energy (29% of that one).", "definitions": "A minimum counts if the guest has pulled none of the sheet's atoms from its place and lies within 3.9 Å of the defect's axis, or else only where no other was found. A landing is the lowest such one that an atom dropped from that side relaxed into, which can lie within the sheet, or at which the proposed paths stopped at over 2.2 Å from the middle on that side, if the way from there has the same top. A barrier is the path's top over that landing, so it leaves out the energy to get away again afterwards. The binding energy is the free atom's and the empty sheet's, less that of the deepest minimum that counts, which needn't lie on the path. A height is over the sheet's middle plane, as that lies about the atom. The solid metal is β-Sn.", "empty_sheet": {"cell": "W27Se50", "unstrained_lattice_constant_A": 3.299, "faces_are_alike": true, "widest_straight_channel_radius_to_the_nuclei_A": 1.65, "cell_moment_muB": {"r²SCAN+rVV10": 0.0, "HSE06+rVV10": 0.0, "rev-vdW-DF2": 0.0, "RPBE": 0.0}, "highest_filled_and_lowest_empty_level_from_the_upper_vacuum_eV": {"r²SCAN+rVV10": [-5.37, -4.51], "HSE06+rVV10": [-5.61, -4.37]}, "about": "This is the lowest form that was found from starts near the plain cut. One whose atoms have hopped to other sites could be lower.", "largest_move_as_the_opening_relaxed_A": 0.38}, "free_atom_moment_muB": {"r²SCAN+rVV10": 2.0, "HSE06+rVV10": 2.0, "rev-vdW-DF2": 2.0, "RPBE": 2.0}, "outcome": "In r²SCAN+rVV10 the opening holds the atom 2.7 eV more tightly than the perfect sheet does, so getting away costs more than passing.", "energies": {"barrier_from_above_eV": {"r²SCAN+rVV10": 1.61, "HSE06+rVV10": 1.33, "rev-vdW-DF2": 1.62, "RPBE": 1.87}, "binding_energy_eV": {"r²SCAN+rVV10": 3.68, "HSE06+rVV10": 3.97, "rev-vdW-DF2": 3.44, "RPBE": 2.61}, "top_over_the_free_atom_eV": {"r²SCAN+rVV10": -2.07, "HSE06+rVV10": -2.65, "rev-vdW-DF2": -1.82, "RPBE": -0.73}, "deepest_minimum_over_the_solid_metal_eV": {"r²SCAN+rVV10": -0.29}, "top_over_the_solid_metal_eV": {"r²SCAN+rVV10": 1.32}, "deepest_minimum_over_an_adatom_on_the_perfect_sheet_eV": {"r²SCAN+rVV10": -2.7, "HSE06+rVV10": -2.99, "rev-vdW-DF2": -2.47, "RPBE": -2.15}, "top_over_an_adatom_on_the_perfect_sheet_eV": {"r²SCAN+rVV10": -1.09, "HSE06+rVV10": -1.66, "rev-vdW-DF2": -0.85, "RPBE": -0.28}}, "agreement": {"barrier_from_above": "The 4 functionals span 0.54 eV (34% of r²SCAN+rVV10's value), and agree on the sign.", "binding_energy": "The 4 functionals span 1.36 eV (37% of r²SCAN+rVV10's value), and agree on the sign.", "top_over_the_free_atom": "The 4 functionals span 1.92 eV (93% of r²SCAN+rVV10's value), and agree on the sign."}, "rates": {"about": "log₁₀ of the passages a second of an atom at the upper landing, by Arrhenius's law with an assumed, and not calculated, attempt frequency of 10¹³ per second. It leaves out getting away on the far side, and the atom's leaving by easier ways.", "at_100_C": {"r²SCAN+rVV10": -8.7, "HSE06+rVV10": -5.0, "rev-vdW-DF2": -8.9, "RPBE": -12.3, "spread_in_decades": 7.3}, "at_400_C": {"r²SCAN+rVV10": 0.9, "HSE06+rVV10": 3.0, "rev-vdW-DF2": 0.9, "RPBE": -1.0, "spread_in_decades": 4.0}}, "landing_from_above": {"height_A": 2.32, "nearest_neighbours_A": {"W": [2.83, 2.97]}, "guest_hirshfeld_moment_muB": 0.0, "guest_bader_charge_e": 0.43, "sheet_bonds_opened": ["Se–W from 2.67 to 4.03 Å"], "sheet_bonds_made": ["Se–W from 3.69 to 2.54 Å"], "largest_move_of_a_sheet_atom_A": 1.39, "cell_moment_muB": {"r²SCAN+rVV10": 0.0, "HSE06+rVV10": 0.0, "rev-vdW-DF2": 0.0, "RPBE": 0.0}, "highest_filled_and_lowest_empty_level_from_the_upper_vacuum_eV": {"r²SCAN+rVV10": [-5.23, -4.44], "HSE06+rVV10": [-5.47, -4.29]}}, "landing_from_below": {"height_A": -2.32, "nearest_neighbours_A": {"W": [2.83, 2.97]}, "guest_hirshfeld_moment_muB": 0.0, "guest_bader_charge_e": 0.43, "sheet_bonds_opened": ["Se–W from 2.67 to 4.03 Å"], "sheet_bonds_made": ["Se–W from 3.69 to 2.54 Å"], "largest_move_of_a_sheet_atom_A": 1.39, "cell_moment_muB": {"r²SCAN+rVV10": 0.0, "HSE06+rVV10": 0.0, "rev-vdW-DF2": 0.0, "RPBE": 0.0}, "highest_filled_and_lowest_empty_level_from_the_upper_vacuum_eV": {"r²SCAN+rVV10": [-5.26, -4.47], "HSE06+rVV10": [-5.5, -4.32]}}, "top_of_the_path": {"height_A": 1.21, "nearest_neighbours_A": {"W": [2.58, 2.65, 2.77]}, "guest_hirshfeld_moment_muB": 0.0, "guest_bader_charge_e": 0.04, "sheet_bonds_opened": ["W–W from 2.80 to 4.56 Å"], "sheet_bonds_made": ["Se–W from 4.11 to 2.64 Å", "Se–W from 4.11 to 2.99 Å"], "largest_move_of_a_sheet_atom_A": 1.39, "cell_moment_muB": {"r²SCAN+rVV10": 0.0, "HSE06+rVV10": 0.0, "rev-vdW-DF2": 0.0, "RPBE": 0.0}, "highest_filled_and_lowest_empty_level_from_the_upper_vacuum_eV": {"r²SCAN+rVV10": [-5.17, -4.25], "HSE06+rVV10": [-5.4, -4.12]}, "energy_of_bending_the_sheet_alone_eV": 3.0}, "path": {"about": "From above to below, in r²SCAN+rVV10, without the finer mesh. Energies count from the landing from above, and the images' include the smearing's entropy.", "steps": [{"minimum_eV": 0.0, "height_A": 2.32, "nearest_neighbours_A": {"W": [2.83, 2.97]}}, {"hop": "not climbed, as it looked far lower than the highest"}, {"minimum_eV": 0.18, "height_A": 2.36, "nearest_neighbours_A": {"W": [2.87, 2.93, 3.17]}}, {"hop": "climbed", "top_eV": 1.58, "images_height_A": [2.36, 2.19, 1.86, 1.64, 1.21, 0.52, 0.0], "images_eV": [0.18, 0.64, 1.42, 1.56, 1.58, 1.45, 1.35], "images_cell_moment_muB": [0, 0, 0, 0, 0, 0, 0]}, {"minimum_eV": 1.35, "height_A": 0.0, "nearest_neighbours_A": {"W": [2.54, 2.54, 2.67, 3.08]}}, {"hop": "climbed", "top_eV": 1.58, "images_height_A": [-0.2, -1.21, -1.73, -2.06, -2.36], "images_eV": [1.37, 1.58, 1.55, 1.18, 0.18], "images_cell_moment_muB": [0, 0, 0, 0, 0]}, {"minimum_eV": 0.18, "height_A": -2.36, "nearest_neighbours_A": {"W": [2.87, 2.93, 3.17]}}, {"hop": "not climbed, as it looked far lower than the highest"}, {"minimum_eV": 0.0, "height_A": -2.32, "nearest_neighbours_A": {"W": [2.83, 2.97]}}], "crosses_this_far_from_the_axis_A": 0.8, "higher_paths_tops_eV": [2.44]}, "structures": {"about": "Cartesian positions in Å, from r²SCAN+rVV10, of the guest and of 24 of the sheet's atoms about its way.", "cell": [[14.846, 8.572, 0.0], [-14.846, 8.572, 0.0], [0.0, 0.0, 17.0]], "empty": ["W 2.13 -0.62 0.00", "Se 3.93 -1.40 1.64", "Se 3.93 -1.40 -1.64", "Se -3.95 1.44 1.66", "Se -3.95 1.44 -1.66", "W -0.66 -0.38 0.00", "W -2.23 2.23 0.00", "Se -2.43 4.16 1.64", "Se -2.43 4.16 -1.64", "W 0.53 2.15 0.00", "Se 2.18 1.26 1.67", "Se 2.18 1.26 -1.67", "W -0.82 5.17 0.00", "Se 0.76 4.10 1.64", "Se 0.76 4.10 -1.64", "W 3.99 2.30 0.00", "W -2.34 -3.18 0.00", "Se -0.73 -4.14 1.66", "Se -0.73 -4.14 -1.66", "W 0.82 -3.04 0.00", "Se 2.39 -4.18 1.64", "W -3.93 -0.43 0.00", "Se -2.17 -1.25 1.72", "Se -2.17 -1.25 -1.72"], "landing_from_above": ["Sn -0.59 0.97 2.30", "W 2.22 -0.81 0.03", "Se 3.99 -1.43 1.72", "Se 3.94 -1.38 -1.67", "Se -3.96 1.46 1.65", "Se -3.90 1.49 -1.63", "W -0.36 -0.81 -0.06", "W -2.27 2.54 0.06", "Se -2.47 4.35 1.73", "Se -2.45 4.31 -1.66", "W 0.27 2.41 0.02", "Se 2.26 1.31 1.48", "Se 0.94 0.63 -1.70", "W -0.83 5.26 0.03", "Se 0.77 4.24 1.70", "Se 0.75 4.17 -1.66", "W 4.11 2.36 0.09", "W -2.34 -3.28 -0.02", "Se -0.73 -4.23 1.67", "Se -0.71 -4.22 -1.68", "W 0.87 -3.21 0.02", "Se 2.45 -4.25 1.69", "W -3.92 -0.45 -0.03", "Se -2.22 -1.36 1.65", "Se -2.20 -1.35 -1.71"], "landing_from_below": ["Sn -0.59 0.97 -2.31", "W 2.22 -0.81 -0.03", "Se 3.94 -1.38 1.67", "Se 3.99 -1.44 -1.72", "Se -3.90 1.49 1.63", "Se -3.96 1.46 -1.65", "W -0.36 -0.81 0.06", "W -2.27 2.54 -0.06", "Se -2.45 4.31 1.66", "Se -2.47 4.35 -1.73", "W 0.27 2.41 -0.02", "Se 0.94 0.63 1.70", "Se 2.26 1.31 -1.49", "W -0.83 5.26 -0.03", "Se 0.75 4.17 1.66", "Se 0.77 4.24 -1.70", "W 4.11 2.36 -0.10", "W -2.34 -3.27 0.02", "Se -0.71 -4.22 1.68", "Se -0.73 -4.23 -1.67", "W 0.87 -3.21 -0.02", "Se 2.45 -4.23 1.66", "W -3.92 -0.45 0.03", "Se -2.20 -1.35 1.71", "Se -2.22 -1.36 -1.65"], "top_of_the_path": ["Sn -0.57 0.64 1.30", "W 2.22 -0.77 0.03", "Se 3.99 -1.44 1.65", "Se 3.95 -1.41 -1.66", "Se -3.98 1.49 1.72", "Se -3.83 1.47 -1.52", "W -0.66 -1.74 0.29", "W -2.19 2.56 0.14", "Se -2.43 4.39 1.76", "Se -2.39 4.28 -1.63", "W 0.65 2.62 0.05", "Se 2.29 1.34 1.64", "Se 2.14 1.28 -1.58", "W -0.81 5.31 0.04", "Se 0.84 4.40 1.73", "Se 0.76 4.33 -1.72", "W 3.99 2.33 -0.04", "W -2.72 -3.43 0.02", "Se -0.70 -4.01 1.64", "Se -0.74 -4.08 -1.57", "W 1.21 -3.32 -0.01", "Se 2.62 -4.32 1.73", "W -4.06 -0.46 0.09", "Se -2.69 -1.64 1.86", "Se -2.34 -1.42 -1.53"]}, "run_times": ["relaxation with r²SCAN+rVV10 in our DFT code (3 atoms): 8 s on 8 vCPUs (AMD EPYC).", "starting structures, relaxed by the learned potential PET-MAD-S 1.6 (77 atoms): 65 s on 4 vCPUs (AMD EPYC).", "r²SCAN+rVV10 relaxations in our DFT code, with searches for lower electronic states, 26 runs (77 to 78 atoms): 145 to 667 s each on 16 vCPUs (AMD EPYC, Intel Xeon, Intel Xeon 6975P-C).", "a search for resting places and paths, by the learned potential PET-MAD-S 1.6 (78 atoms): 1,666 s on 8 vCPUs (AMD EPYC).", "r²SCAN+rVV10 climbing elastic band in our DFT code, with a search for lower electronic states at its top, 7 runs (78 atoms): 732 to 11,548 s each on 16 vCPUs (AMD EPYC, Intel Xeon, Intel Xeon 6975P-C).", "single points in our DFT code, with searches for lower electronic states, by r²SCAN+rVV10, rev-vdW-DF2, RPBE, 5 runs (1 to 78 atoms): 136 to 1,628 s each on 16 vCPUs (AMD EPYC, AMD EPYC 9755, Intel Xeon).", "HSE06+rVV10 single point in our DFT code, started from r²SCAN+rVV10's, with searches for lower electronic states, 3 runs (78 atoms): 53 to 78 s each on one H100.", "single points in our DFT code, with searches for lower electronic states, by r²SCAN+rVV10 (77 atoms): 386 s on 16 vCPUs (Intel Xeon 6975P-C).", "HSE06+rVV10 single point in our DFT code, started from r²SCAN+rVV10's, with searches for lower electronic states, 2 runs (1 to 77 atoms): 23 to 48 s each on one H200.", "r²SCAN+rVV10 relaxation of the solid metal in our DFT code (2 atoms): 20 s on 8 vCPUs (AMD EPYC)."]}